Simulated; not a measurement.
{"series": "Guests put into the same voids of amorphous Cu₅₀Ta₅₀, in which only the guest changes", "guest": "Ag", "host": "amorphous Cu₅₀Ta₅₀", "what": "One extra Ag atom, put in turn into each cell's roomiest void and the roomiest that lies 4.5 Å or more from that, and the lowest way that was found out of the place in which it comes to rest. That can be the site of a host atom, which it has pushed away. These are single hops, often uphill or with neighbours moving too, and not a path across the film.", "method": "Plane-wave PAW DFT in our DFT code, in neutral cells at the host's own lattice, with a Gaussian smearing of 0.1 eV and no vibrational terms. r²SCAN relaxed the atoms to about 0.025 eV/Å, and ran climbing-image elastic bands to 0.06, at the one k-point (¼, ¼, ¼) and without the program's default test that a top has only one unstable direction. Its energies are single points with a search for lower electronic states, on a shifted 2×2×2 mesh, with a smooth cutoff centred on 510 eV, and are extrapolated to no smearing. PBEsol and RPBE have the same structures, scaled to the host's volume in that functional, with no relaxation or search of their own, so a very low barrier can come out negative. They start from r²SCAN's state, or for a foreign guest from V to Ni afresh, with a moment on it.", "search": "The learned potential PET-MAD-S 1.6 let the guest fall, up to six times, to any lower state that it found within 2 Å or behind a barrier under 0.3 eV. It then pulled it in up to 16 directions until it rested in a well 2 Å or more away, and relaxed up to six of those paths. r²SCAN ran up to four of the lowest. From r²SCAN's start, another learned potential then made bands to up to 32 points around the guest, and r²SCAN ran up to three of the lowest. Where r²SCAN met a lower start, both searches proposed again from there, for up to six rounds in all. r²SCAN's lowest band from the last start that moves the guest 1.8 Å or more is given, with any that ends in a well preferred.", "definitions": "The solution energy is the cell's with the guest, less the host's and that of an atom of the guest's element. Where the host relaxed to a lower state once the guest was taken out, that state is the reference (host_settled_by_eV). The barrier is the path's top over its start, and the top over the element is the sum of those two. Any settling of the glass along the path counts in its top and end. An element's reference is its crystal, relaxed in each functional: face-centred cubic Ag. A rate is (kT/h) exp(−barrier/kT), with that prefactor assumed, for a guest that is already at the start. It ignores the hop back, and so is no rate of diffusion. Neighbours lie within 0.45 Å of the sum of the two covalent radii. Charges and volumes are Bader's, and are null where the program warned of unstable basins at or beside the guest, and for Be, whose charges proved erratic. Moments are Hirshfeld's, and in a host that is otherwise no magnet a small one on the cell alone may be an artefact. atoms_near lists those within 3.6 Å of the guest, by their x, y and z from it in Å. band is at the one k-point, and gives each image's distance of the guest from its start in Å, and its energy in eV. Of the other bands, an unfinished one was usually stopped as too high, so its top is no saddle, and one to no well ends under 0.05 eV below its top. band's_warnings are the program's own codes. estimated_change_at_a_relaxed_volume_eV comes from the pressures and the bulk modulus, and isn't included in any value.", "lab_check": "This missed its check. In 16 scored cases in glasses of metals alone, the main method's mean barrier was on average 48% from the measured activation energy of diffusion (Hahn et al., 1987; Dörner and Mehrer, 1991; Sharma et al., 1994; Faupel et al., 2003; Rigoni et al., 2024), and too low in all, where our mark was 20%. So these single hops' barriers and rates shouldn't be taken for those of long-range diffusion. Changes between guests in one glass were off by a mean of 0.18 eV, or 65% of their measured size, and 8 of the 8 over 0.3 eV had the right sign. Ag's mean barrier in CuZr was 32% over a doubtful measurement that we had set aside beforehand. No solution energy was checked.", "known_errors": "Sites differ, so in nitrides and carbides a case's mean solution energy has a standard error of about 0.24 eV (34% of its typical size), and its mean barrier one of 0.23 eV (18%). In other hosts those are 0.16 eV (26%) and 0.18 eV (16%). A missed path leaves a barrier too high, and a missed site leaves a solution energy too high and usually its barrier too low. A settling of the glass that no run exposed counts as binding, and leaves a solution energy too low. The later rounds of the search lowered the first round's top by over 0.1 eV in 161 of 791 voids. In 5% of hops the motion across the top is chiefly the host's, so the barrier of the guest's own step may differ. In 15 cases, a search twice as hard from another seed moved 90 solution energies by a mean of 0.24 eV (31% of their mean size): 22 down and 14 up by over 0.1 eV, and at worst by 2.0. It moved 88 barriers by a mean of 0.29 eV (22% of their mean size): 22 down and 24 up by over 0.1 eV, and at worst by 2.5. It moved those 15 cases' mean barriers by a mean of 0.16 eV (12% of their mean size). Going from the one k-point to the mesh moved 1309 barriers of voids and vacancies by a mean of 0.05 eV (5% of their mean size), and a 3×3×3 mesh then moved 16 voids' barriers by a mean of 0.02 eV (1% of their mean size). VASP's r²SCAN, on the same structures, differed from 23 barriers by a mean of 0.005 eV (0.5% of their mean size). The test of a top's order left 13 voids' barriers unchanged, 12 of them in metallic glasses. Three more, in trial cells of nitrides, gave no comparison, as the repeat found a lower start. No larger cell was tried.", "the_host": {"cells": "3 periodic cells with no surface, chosen from four or five for a low energy and no strong Bragg peak, though so small a cell can be partly ordered or demixed. Learned potentials quenched them from the melt (NEP89, under 1 GPa, at about 2 K/ps; PET-MAD-S 1.6 at about 50 K/ps). The learned PET-MAD-S 1.6 annealed each briefly and kept whichever of 550 or more local disturbances, swaps of unlike atoms among them, lowered it, and r²SCAN relaxed it to about zero stress. Such a glass can still settle further, and a deposited film can be more porous, less pure or crystalline.", "atoms_in_a_cell": {"Cu": 50, "Ta": 50}, "in_r²SCAN_without_spin": {"density_g_cm3": 13.54, "one_cell's_rough_bulk_modulus_GPa": 190, "states_at_the_Fermi_level_per_eV_and_atom": 0.66}}, "over_the_voids": {"solution_energy_eV": {"count": 6, "mean": {"r²SCAN": 1.11, "RPBE": 1.09}, "r²SCAN's_range": [0.41, 1.7], "r²SCAN's_standard_error": 0.21, "methods'_agreement_beyond_0.05_eV": {"on_each_member's_sign": {"agree": 6, "disagree": 0}, "on_each_pair's_order": {"agree": 14, "disagree": 0}}}, "barrier_eV": {"count": 6, "mean": {"r²SCAN": 1.28, "PBEsol": 1.27, "RPBE": 1.15}, "r²SCAN's_range": [0.94, 1.68], "r²SCAN's_standard_error": 0.11, "methods'_agreement_beyond_0.05_eV": {"on_each_member's_sign": {"agree": 6, "disagree": 0}, "on_each_pair's_order": {"agree": 13}}}, "top_over_the_element_eV": {"count": 6, "mean": {"r²SCAN": 2.39, "PBEsol": 2.27, "RPBE": 2.24}, "r²SCAN's_range": [1.99, 3.13], "r²SCAN's_standard_error": 0.18, "methods'_agreement_beyond_0.05_eV": {"on_each_member's_sign": {"agree": 6, "disagree": 0}, "on_each_pair's_order": {"agree": 12, "too_close_to_tell": 2}}}}, "voids": [{"cell": 1, "took_the_site_of_a_host_atom": "Cu", "solution_energy_eV": {"r²SCAN": 1.67, "PBEsol": 1.58, "RPBE": 1.61}, "barrier_eV": {"r²SCAN": 1.46, "PBEsol": 1.44, "RPBE": 1.33}, "top_over_the_element_eV": {"r²SCAN": 3.13, "PBEsol": 3.02, "RPBE": 2.94}, "end_over_start_eV": {"r²SCAN": 1.13, "PBEsol": 1.06, "RPBE": 0.96}, "log10_of_the_hop's_rate_per_s": {"100 °C": {"r²SCAN": -6.9, "PBEsol": -6.5, "RPBE": -5.0, "spread": 1.9}, "400 °C": {"r²SCAN": 2.2, "PBEsol": 2.4, "RPBE": 3.2, "spread": 1.0}}, "in_r²SCAN": {"start's_distance_from_the_void_Å": 1.8, "at_the_start": {"neighbours": {"Cu": {"count": 7, "shortest_Å": 2.56, "mean_Å": 2.66}, "Ta": {"count": 7, "shortest_Å": 2.84, "mean_Å": 3.09}}, "charge_e": -0.48, "volume_Å³": 16.9, "moment_μB": 0.0, "atoms_near": "Cu -1.09 -2.30 -0.26; Cu 1.04 -0.70 2.26; Cu 0.25 0.77 -2.45; Cu -1.59 1.62 -1.41; Cu 2.41 0.89 0.78; Cu 2.23 0.25 -1.51; Cu -1.62 2.15 0.82; Ta -2.10 -0.22 1.91; Ta 0.74 2.74 -0.44; Ta 2.31 -1.91 -0.03; Ta -2.85 -0.44 -0.82; Ta 0.67 1.80 2.39; Ta 0.21 -2.21 -2.55; Ta -0.59 -2.68 2.15; Cu -1.55 -0.46 -3.18"}, "host_atoms_displaced_over_1_Å_at_the_start": {"Cu": 1}, "rise_in_the_cell's_pressure_on_insertion_GPa": 2.44, "estimated_change_at_a_relaxed_volume_eV": {"solution_energy": -0.15, "barrier": -0.06}, "at_the_top": {"neighbours": {"Cu": {"count": 4, "shortest_Å": 2.52, "mean_Å": 2.62}, "Ta": {"count": 7, "shortest_Å": 2.69, "mean_Å": 2.95}}, "charge_e": -0.67, "volume_Å³": 17.7, "moment_μB": 0.0, "atoms_near": "Cu 1.88 1.58 -0.55; Cu -0.67 0.40 -2.40; Cu 0.38 -0.85 2.43; Ta -1.27 -2.22 0.82; Ta 0.16 2.45 1.15; Ta 1.74 -1.44 -1.66; Cu -1.63 -1.67 -1.59; Ta -2.81 0.37 0.49; Ta 2.78 0.03 1.33; Ta 1.61 -2.56 0.99; Ta -1.43 0.85 2.86; Cu 1.53 1.01 -2.81; Cu -2.16 2.67 -0.51; Cu 0.13 -3.31 -1.28"}, "moving_most_across_the_top": "Cu, 2.6 Å from the guest", "at_the_end": {"neighbours": {"Cu": {"count": 3, "shortest_Å": 2.53, "mean_Å": 2.59}, "Ta": {"count": 7, "shortest_Å": 2.63, "mean_Å": 2.8}}, "charge_e": -0.92, "volume_Å³": 17.7, "moment_μB": 0.0}, "jump_Å": 2.42, "neighbours_left_behind": 7, "other_atoms_that_moved_over_1_Å": ["Cu 2.5", "Cu 2.5", "Cu 2.4", "Ta 1.9"], "band": [[0.0, 0.0], [0.2, 0.06], [0.4, 0.04], [0.5, 0.15], [0.9, 0.75], [1.2, 1.15], [1.6, 1.35], [1.9, 1.32], [2.1, 1.3], [2.2, 1.16], [2.4, 0.99]], "other_bands'_tops_eV": ["1.71", "1.71 (unfinished)", "1.93 (unfinished)", "1.94 (unfinished)", "1.96 (unfinished)"], "moved_with_spin": false, "rise_in_the_cell's_pressure_from_start_to_top_GPa": 0.46}}, {"cell": 1, "solution_energy_eV": {"r²SCAN": 1.7, "PBEsol": 1.5, "RPBE": 1.54}, "barrier_eV": {"r²SCAN": 1.04, "PBEsol": 0.94, "RPBE": 0.77}, "top_over_the_element_eV": {"r²SCAN": 2.73, "PBEsol": 2.44, "RPBE": 2.31}, "end_over_start_eV": {"r²SCAN": 0.74, "PBEsol": 0.67, "RPBE": 0.62}, "log10_of_the_hop's_rate_per_s": {"100 °C": {"r²SCAN": -1.1, "PBEsol": 0.2, "RPBE": 2.5, "spread": 3.6}, "400 °C": {"r²SCAN": 5.4, "PBEsol": 6.1, "RPBE": 7.4, "spread": 2.0}}, "in_r²SCAN": {"start's_distance_from_the_void_Å": 0.7, "at_the_start": {"neighbours": {"Cu": {"count": 5, "shortest_Å": 2.47, "mean_Å": 2.58}, "Ta": {"count": 6, "shortest_Å": 2.55, "mean_Å": 2.83}}, "charge_e": -0.76, "volume_Å³": 16.8, "moment_μB": 0.0, "atoms_near": "Cu -1.81 1.18 -1.20; Cu 0.31 2.40 -0.57; Cu 0.80 -1.00 2.16; Ta 1.75 -1.82 -0.34; Ta -1.10 1.42 1.98; Cu 2.36 0.98 -0.94; Cu 0.54 0.92 -2.52; Ta -0.80 -1.45 -2.26; Ta -2.69 -0.76 0.51; Ta 1.84 1.44 1.96; Ta -0.64 -2.97 0.35"}, "host_atoms_displaced_over_1_Å_at_the_start": {"Ta": 1}, "rise_in_the_cell's_pressure_on_insertion_GPa": 2.32, "estimated_change_at_a_relaxed_volume_eV": {"solution_energy": -0.13, "barrier": -0.05}, "at_the_top": {"neighbours": {"Cu": {"count": 3, "shortest_Å": 2.47, "mean_Å": 2.72}, "Ta": {"count": 8, "shortest_Å": 2.51, "mean_Å": 2.89}}, "charge_e": -0.88, "volume_Å³": 17.9, "moment_μB": 0.0, "atoms_near": "Cu 1.73 0.06 1.76; Ta -2.42 0.53 0.36; Ta 2.45 -0.04 -0.93; Cu -0.91 2.00 -1.44; Ta 0.57 -2.53 -0.43; Ta -0.21 2.37 1.58; Ta 0.32 -0.52 -2.85; Ta -0.86 -0.21 2.85; Cu 1.24 2.74 -0.66; Ta -2.00 -1.75 -1.56; Ta -2.32 -2.44 1.10"}, "moving_most_across_the_top": "the guest", "at_the_end": {"neighbours": {"Cu": {"count": 2, "shortest_Å": 2.46, "mean_Å": 2.57}, "Ta": {"count": 9, "shortest_Å": 2.56, "mean_Å": 2.9}}, "charge_e": -0.97, "volume_Å³": 18.1, "moment_μB": 0.0}, "jump_Å": 2.31, "neighbours_left_behind": 5, "other_atoms_that_moved_over_1_Å": ["Ta 1.5"], "band": [[0.0, 0.0], [0.3, 0.27], [0.8, 0.74], [1.1, 0.94], [1.4, 1.01], [1.8, 0.95], [2.1, 0.79], [2.3, 0.71]], "other_bands'_tops_eV": ["1.01", "1.09", "1.47 (unfinished)", "1.54 (unfinished)", "2.25 (unfinished)"], "moved_with_spin": false, "rise_in_the_cell's_pressure_from_start_to_top_GPa": 0.38}}, {"cell": 2, "took_the_site_of_a_host_atom": "Cu", "solution_energy_eV": {"r²SCAN": 0.74, "PBEsol": 0.67, "RPBE": 0.79}, "barrier_eV": {"r²SCAN": 1.26, "PBEsol": 1.24, "RPBE": 1.22}, "top_over_the_element_eV": {"r²SCAN": 1.99, "PBEsol": 1.91, "RPBE": 2.01}, "end_over_start_eV": {"r²SCAN": 0.22, "PBEsol": 0.18, "RPBE": 0.19}, "log10_of_the_hop's_rate_per_s": {"100 °C": {"r²SCAN": -4.1, "PBEsol": -3.8, "RPBE": -3.5, "spread": 0.6}, "400 °C": {"r²SCAN": 3.7, "PBEsol": 3.9, "RPBE": 4.0, "spread": 0.3}}, "in_r²SCAN": {"start's_distance_from_the_void_Å": 1.6, "at_the_start": {"neighbours": {"Cu": {"count": 10, "shortest_Å": 2.69, "mean_Å": 2.82}, "Ta": {"count": 4, "shortest_Å": 2.83, "mean_Å": 3.06}}, "charge_e": -0.25, "volume_Å³": 17.4, "moment_μB": 0.0}, "host_atoms_displaced_over_1_Å_at_the_start": {"Cu": 2}, "rise_in_the_cell's_pressure_on_insertion_GPa": 2.08, "estimated_change_at_a_relaxed_volume_eV": {"solution_energy": -0.11, "barrier": -0.03}, "at_the_top": {"neighbours": {"Cu": {"count": 7, "shortest_Å": 2.38, "mean_Å": 2.62}, "Ta": {"count": 5, "shortest_Å": 2.64, "mean_Å": 3.11}}, "charge_e": -0.44, "volume_Å³": 16.8, "moment_μB": 0.0, "atoms_near": "Cu -0.89 0.89 -2.01; Cu -1.64 -0.88 1.50; Cu 0.00 -2.39 -0.37; Cu 1.85 0.73 1.53; Cu 1.25 -1.68 1.54; Ta 0.95 2.39 -0.59; Cu -2.07 -1.34 -1.39; Ta 2.86 -0.61 -0.52; Ta -0.51 2.01 2.34; Cu 0.19 -0.32 3.16; Ta -1.93 2.58 -0.12; Cu -3.33 0.68 -0.88; Ta 1.93 0.81 -2.91"}, "moving_most_across_the_top": "the guest", "at_the_end": {"neighbours": {"Cu": {"count": 8, "shortest_Å": 2.5, "mean_Å": 2.69}, "Ta": {"count": 5, "shortest_Å": 2.69, "mean_Å": 3.03}}, "charge_e": -0.41, "volume_Å³": 16.7, "moment_μB": 0.0}, "jump_Å": 2.28, "neighbours_left_behind": 7, "other_atoms_that_moved_over_1_Å": ["Cu 3.4", "Cu 3.2"], "band": [[0.0, 0.0], [0.2, 0.37], [0.5, 0.56], [0.4, 0.35], [0.5, 0.75], [0.9, 1.1], [1.4, 1.27], [2.1, 1.22], [2.5, 1.09], [2.4, 0.7], [2.3, 0.24]], "other_bands'_tops_eV": ["1.55", "2.44 (unfinished)", "2.57 (unfinished)", "2.64 (unfinished)"], "proposed_paths_that_gave_no_band": 1, "moved_with_spin": false, "rise_in_the_cell's_pressure_from_start_to_top_GPa": 0.26}}, {"cell": 2, "took_the_site_of_a_host_atom": "Cu", "solution_energy_eV": {"r²SCAN": 1.17, "PBEsol": 1.04, "RPBE": 1.2}, "barrier_eV": {"r²SCAN": 0.94, "PBEsol": 1.04, "RPBE": 0.91}, "top_over_the_element_eV": {"r²SCAN": 2.11, "PBEsol": 2.07, "RPBE": 2.11}, "end_over_start_eV": {"r²SCAN": 0.58, "PBEsol": 0.6, "RPBE": 0.47}, "log10_of_the_hop's_rate_per_s": {"100 °C": {"r²SCAN": 0.2, "PBEsol": -1.1, "RPBE": 0.6, "spread": 1.7}, "400 °C": {"r²SCAN": 6.1, "PBEsol": 5.4, "RPBE": 6.3, "spread": 0.9}}, "in_r²SCAN": {"start's_distance_from_the_void_Å": 2.8, "at_the_start": {"neighbours": {"Cu": {"count": 7, "shortest_Å": 2.48, "mean_Å": 2.77}, "Ta": {"count": 6, "shortest_Å": 2.73, "mean_Å": 2.91}}, "charge_e": -0.66, "volume_Å³": 17.6, "moment_μB": 0.0, "atoms_near": "Cu 0.86 -0.58 -2.25; Cu -1.60 -1.61 1.18; Cu -2.54 0.50 0.19; Ta 2.60 0.72 -0.39; Cu 1.16 1.82 1.75; Ta -0.74 2.69 0.03; Ta 0.94 -1.60 2.14; Cu 0.95 1.95 -1.91; Ta -0.99 0.78 2.67; Cu 2.23 -1.91 -0.35; Ta -1.57 -1.99 -1.61; Cu 0.20 -3.14 0.02; Ta -1.58 0.49 -2.73"}, "host_atoms_displaced_over_1_Å_at_the_start": {"Cu": 3}, "rise_in_the_cell's_pressure_on_insertion_GPa": 2.09, "estimated_change_at_a_relaxed_volume_eV": {"solution_energy": -0.11, "barrier": -0.07}, "at_the_top": {"neighbours": {"Cu": {"count": 6, "shortest_Å": 2.4, "mean_Å": 2.72}, "Ta": {"count": 4, "shortest_Å": 2.73, "mean_Å": 2.82}}, "charge_e": -0.52, "volume_Å³": 18.1, "moment_μB": 0.0, "atoms_near": "Cu -0.06 -0.89 -2.23; Cu 0.60 1.78 1.74; Ta 0.43 -1.99 1.81; Ta -1.19 2.50 -0.21; Cu -2.01 -1.77 0.81; Cu 0.48 1.73 -2.16; Cu 1.68 -2.20 -0.74; Ta 2.43 0.22 -1.51; Cu -2.89 0.27 -0.19; Ta -1.50 0.59 2.43; Cu 3.00 -0.90 0.94; Cu -0.37 -3.43 -0.28"}, "moving_most_across_the_top": "Cu, 4.1 Å from the guest", "at_the_end": {"neighbours": {"Cu": {"count": 6, "shortest_Å": 2.52, "mean_Å": 2.63}, "Ta": {"count": 7, "shortest_Å": 2.71, "mean_Å": 3.17}}, "charge_e": -0.49, "volume_Å³": 17.4, "moment_μB": 0.0}, "jump_Å": 2.36, "neighbours_left_behind": 6, "other_atoms_that_moved_over_1_Å": ["Cu 2.8", "Cu 2.6", "Ta 2.4"], "band": [[0.0, 0.0], [0.1, 0.19], [0.4, 0.77], [0.6, 0.95], [1.1, 0.89], [1.4, 0.93], [1.7, 0.56], [1.9, 0.37], [2.0, 0.5], [2.2, 0.54], [2.4, 0.51]], "band's_warnings": ["neb_end_point"], "other_bands'_tops_eV": ["0.95", "1.48 (unfinished)", "2.68 (unfinished)", "3.15 (unfinished)", "3.47 (unfinished)"], "moved_with_spin": false, "rise_in_the_cell's_pressure_from_start_to_top_GPa": 0.56}}, {"cell": 3, "took_the_site_of_a_host_atom": "Cu", "solution_energy_eV": {"r²SCAN": 0.41, "PBEsol": 0.33, "RPBE": 0.46}, "barrier_eV": {"r²SCAN": 1.68, "PBEsol": 1.67, "RPBE": 1.47}, "top_over_the_element_eV": {"r²SCAN": 2.09, "PBEsol": 2.01, "RPBE": 1.93}, "end_over_start_eV": {"r²SCAN": 0.19, "PBEsol": 0.19, "RPBE": 0.17}, "log10_of_the_hop's_rate_per_s": {"100 °C": {"r²SCAN": -9.9, "PBEsol": -9.7, "RPBE": -7.0, "spread": 2.9}, "400 °C": {"r²SCAN": 0.5, "PBEsol": 0.6, "RPBE": 2.1, "spread": 1.6}}, "in_r²SCAN": {"start's_distance_from_the_void_Å": 4.4, "at_the_start": {"neighbours": {"Cu": {"count": 6, "shortest_Å": 2.51, "mean_Å": 2.67}, "Ta": {"count": 6, "shortest_Å": 2.79, "mean_Å": 2.95}}, "charge_e": -0.59, "volume_Å³": 17.4, "moment_μB": 0.0, "atoms_near": "Cu -1.57 -1.82 0.72; Cu 1.30 -0.74 2.18; Cu 1.24 2.11 -1.03; Cu -1.21 0.32 2.40; Cu 0.43 0.27 -2.66; Cu -0.89 -1.57 -2.12; Ta -1.86 1.12 -1.75; Ta 2.82 -0.06 -0.12; Ta 1.10 -2.67 0.19; Ta -1.08 2.61 0.72; Ta 1.26 1.94 1.90; Ta -3.17 0.44 0.61; Cu 1.95 -1.69 -2.44"}, "host_atoms_displaced_over_1_Å_at_the_start": {"Cu": 5}, "rise_in_the_cell's_pressure_on_insertion_GPa": 1.96, "estimated_change_at_a_relaxed_volume_eV": {"solution_energy": -0.09, "barrier": -0.07}, "at_the_top": {"neighbours": {"Cu": {"count": 7, "shortest_Å": 2.34, "mean_Å": 2.62}, "Ta": {"count": 4, "shortest_Å": 2.64, "mean_Å": 2.91}}, "charge_e": -0.54, "volume_Å³": 16.8, "moment_μB": 0.0}, "moving_most_across_the_top": "Cu, 2.5 Å from the guest", "at_the_end": {"neighbours": {"Cu": {"count": 8, "shortest_Å": 2.52, "mean_Å": 2.71}, "Ta": {"count": 5, "shortest_Å": 2.65, "mean_Å": 2.92}}, "charge_e": -0.52, "volume_Å³": 16.7, "moment_μB": 0.0}, "jump_Å": 3.55, "neighbours_left_behind": 8, "other_atoms_that_moved_over_1_Å": ["Cu 2.6", "Cu 2.5", "Cu 2.5", "Cu 2.4"], "band": [[0.0, 0.0], [0.0, 0.29], [0.1, 0.66], [0.2, 0.94], [0.5, 1.16], [0.8, 1.19], [1.4, 1.42], [1.9, 1.65], [2.5, 1.33], [3.3, 0.49], [3.5, 0.21]], "other_bands'_tops_eV": ["1.67", "2.10 (unfinished)", "2.27 (unfinished)", "2.83 (unfinished)", "2.92 (unfinished)"], "moved_with_spin": false, "rise_in_the_cell's_pressure_from_start_to_top_GPa": 0.66}}, {"cell": 3, "took_the_site_of_a_host_atom": "Cu", "solution_energy_eV": {"PBEsol": 0.88, "RPBE": 0.94}, "barrier_eV": {"RPBE": 1.19}, "top_over_the_element_eV": {"PBEsol": 2.17, "RPBE": 2.13}, "end_over_start_eV": {"PBEsol": -0.26, "RPBE": -0.18}, "log10_of_the_hop's_rate_per_s": {"100 °C": {"r²SCAN": -4.6, "PBEsol": -4.6, "RPBE": -3.2, "spread": 1.4}, "400 °C": {"r²SCAN": 3.5, "PBEsol": 3.5, "RPBE": 4.2, "spread": 0.7}}, "in_r²SCAN": {"start's_distance_from_the_void_Å": 1.8, "at_the_start": {"neighbours": {"Cu": {"count": 6, "shortest_Å": 2.61, "mean_Å": 2.82}, "Ta": {"count": 7, "shortest_Å": 2.64, "mean_Å": 2.93}}, "charge_e": -0.67, "volume_Å³": 17.9, "moment_μB": 0.0, "atoms_near": "Cu 0.96 -0.31 -2.41; Cu 2.36 -1.10 -0.31; Ta 0.62 -0.91 2.40; Ta -2.06 0.19 -1.79; Cu -0.49 -2.07 -1.75; Ta 0.14 2.34 -1.61; Ta -0.02 2.02 2.08; Cu 2.46 0.76 1.40; Ta -2.10 2.05 0.39; Cu 2.47 1.46 -0.84; Cu 0.88 -2.90 0.18; Ta -1.57 -2.40 1.05; Ta -2.20 -0.11 2.57; Cu -3.55 -0.41 0.24"}, "host_atoms_displaced_over_1_Å_at_the_start": {"Cu": 3, "Ta": 1}, "rise_in_the_cell's_pressure_on_insertion_GPa": 2.25, "estimated_change_at_a_relaxed_volume_eV": {"solution_energy": -0.12, "barrier": -0.05}, "at_the_top": {"neighbours": {"Cu": {"count": 6, "shortest_Å": 2.45, "mean_Å": 2.73}, "Ta": {"count": 5, "shortest_Å": 2.69, "mean_Å": 3.06}}, "charge_e": -0.42, "volume_Å³": 18.5, "moment_μB": 0.0, "atoms_near": "Cu 1.61 -1.58 0.97; Cu -0.02 -1.40 -2.15; Cu 1.16 2.07 1.08; Cu -1.42 -2.16 -0.35; Ta -0.85 2.51 -0.47; Ta -2.86 0.07 -0.54; Cu 1.21 1.50 -2.39; Cu 1.66 0.43 2.57; Ta -0.44 -1.01 2.93; Ta 2.70 -0.80 -1.51; Ta -1.54 0.79 -2.91; Cu -0.06 -3.26 1.22"}, "moving_most_across_the_top": "the guest", "at_the_end": {"neighbours": {"Cu": {"count": 5, "shortest_Å": 2.52, "mean_Å": 2.62}, "Ta": {"count": 7, "shortest_Å": 2.76, "mean_Å": 2.92}}, "charge_e": -0.71, "volume_Å³": 17.2, "moment_μB": 0.0}, "jump_Å": 2.49, "neighbours_left_behind": 7, "other_atoms_that_moved_over_1_Å": ["Cu 2.7", "Cu 2.5", "Ta 2.3", "Cu 2.3", "Ta 2.3", "Cu 1.9", "Cu 1.8"], "band": [[0.0, 0.0], [0.1, 0.01], [0.1, 0.12], [0.7, 0.91], [1.4, 1.22], [1.9, 1.16], [2.0, 1.09], [2.2, 0.82], [2.3, 0.47], [2.4, 0.04], [2.5, -0.14]], "band's_warnings": ["neb_end_point"], "other_bands'_tops_eV": ["1.39", "2.93 (unfinished)", "3.26 (unfinished)"], "moved_with_spin": false, "rise_in_the_cell's_pressure_from_start_to_top_GPa": 0.42}}], "run_times": ["a search for paths on the learned potential PET-MAD-S 1.6 (101 atoms): 4,530 s on 16 vCPUs (AMD EPYC).", "r²SCAN relaxations and elastic bands in our DFT code, for a guest in a void, 12 runs (101 atoms): 59 to 106 s each on one H200.", "searches for saddles and their ends with a learned potential, and not DFT, 6 runs (101 atoms): 38 to 134 s each on one shared H100.", "searches for lower electronic states, and single points in r²SCAN, PBEsol and RPBE, in our DFT code, 8 runs (100 to 101 atoms): 49 to 150 s each on one H200.", "r²SCAN relaxation of an element's crystal in our DFT code (1 atoms): 8 s on 8 vCPUs (AMD EPYC).", "PBEsol relaxation of an element's crystal in our DFT code (1 atoms): 6 s on 8 vCPUs (AMD EPYC).", "RPBE relaxation of an element's crystal in our DFT code (1 atoms): 7 s on 8 vCPUs (AMD EPYC).", "searches for lower electronic states, and single points in r²SCAN, PBEsol and RPBE, in our DFT code (100 atoms): 58 s on one H100."]}